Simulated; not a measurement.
{"formula": "LaRuIrGa2", "space_group": "I-4m2", "property": "optical response and colour of a metal", "method": {"name": "r²SCAN", "program": "dft", "known_error": "In our tests on 21 metals, its reflectance near 633 nm missed the measured one by 4 percentage points in the median, but by 19 to 28 in copper, TiN and AuAl₂, and in an earlier test by 38 in VN."}, "notes": ["The spectrum is that of independent particles, without local fields or spin–orbit coupling. The free electrons' damping isn't calculated, but taken as 0.1 eV. The transitions between bands are smeared by 0.1 eV, and their lifetimes, which would smooth peaks and dips, are left out.", "A reflectance is a flat surface's at normal incidence, and the colour is that of its mirror reflection in daylight. They and ε are means over polarisations. The film is free-standing and has that mean ε, and the sunlight is AM1.5G. The sphere is far smaller than the wavelength, and a value for a range is a mean over photon energy.", "r²SCAN misplaces the f levels of La, so the transitions from or to them are unreliable.", "The lowest plasmon is taken as the first energy at which ε₁ rises through zero with an ε₂ under 2, or under 5 if that zero is sharp. The strongest peak of energy loss can lie far higher. Over 8 eV ε₁ often grazes zero, so the plasmon can be many eV wide, and another zero could have counted. Its energy hasn't been tested against measurement."], "structure": {"cell": {"a": 4.413, "c": 9.67}, "sites": [["La", "2a", 0, 0, 0], ["Ru", "2c", 0, 0.5, 0.25], ["Ir", "2d", 0, 0.5, 0.75], ["Ga", "4e", 0, 0, 0.3652]], "relaxed_in": "r²SCAN", "starting_structure": "a calculated one from the Alexandria database"}, "values": {"unscreened_plasma_energy_of_free_electrons_eV": 2.54, "polarisation_of_plasmon_and_onset": "none, as they are those of the mean ε", "lowest_plasmon_eV": 13.79, "interband_onset_eV": null, "reflectance_percent": {"450 nm": 44, "550 nm": 53, "633 nm": 54, "650 nm": 54}, "permittivity_at_633_nm": {"ε1": 0.43, "ε2": 21}, "interband_ε2": {"0.5 eV": 60, "0.75 eV": 55, "1 eV": 32, "1.25 eV": 30, "1.5 eV": 29, "2 eV": 21, "3 eV": 13, "5 eV": 9.2}, "colour_CIELAB": {"L*": 78, "a*": -1, "b*": 8, "C*": 8}, "sunlight_absorbed_by_an_opaque_piece_percent": 43, "daylight_through_a_10_nm_film_percent": 25, "width_of_hyperbolic_range_eV": 0.0, "absorption_of_a_small_sphere_in_water_um2_per_um3": {"400 to 700 nm": 17, "700 to 1350 nm": 4.8}, "mean_interband_ε2_from_800_to_2500_nm": 41}, "ground_state": {"method": "r²SCAN", "program": "dft", "energy_above_hull_meV_per_atom": 0, "magnetic_order": "none"}, "notes_on_the_results": {"notes": ["The free electrons' plasma energy is 2.54 eV (2.5 across c and 2.6 along c). The mean ε₁ first rises through zero at 0.27 eV, but with an ε₂ of 68 that is too damped to count as a plasmon. The lowest zero that is sharp, or has little loss, is the plasmon at 13.79 eV.", "Up to 8 eV, the mean ε₂ of the transitions between bands has local peaks of 66 at 0.6 eV and 6.8 at 6.5 eV. It is already over 1 at 0.3 eV, the lowest energy that is looked at, so no onset is given. A clear window, in which it stays under 1 just above the plasmon, is looked for only where the plasmon lies under 5 eV.", "At 633 nm, by axis, ε is 1.7 + 25i across c and −2.1 + 14i along c. Depending on the polarisation, it reflects 56% across c and 51% along c, a contrast of 6 points by the unrounded values.", "The absorption of a small sphere of it in water has no strong, clear peak between 0.5 and 5 eV, but rises to 55 μm² per μm³ by 5 eV. The sphere's plasmon needs ε₁ near −3.5 and a small ε₂.", "From 2.95 eV to 5.06 eV, ε₁ is negative for one polarisation and positive for another, and that is the widest of several such stretches. But to count as hyperbolic it has to be larger in size than ε₂ in both, and no such range is 0.05 eV wide. Within that stretch it comes nearest at 3.16 eV, where ε is −2.2 + 13i across c and 3.1 + 9.6i along c."]}, "run_times": {"this_property": ["r²SCAN single point with independent-particle optics (5 atoms, 600 k-points, 86 bands, k·p interpolation between the k-points): 52 s on 4 vCPUs (AMD EPYC)."]}}